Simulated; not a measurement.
{"formula": "Sb2O3", "space_group": "P2_1/c", "property": "Bader charges", "method": {"name": "r²SCAN, with Bader's analysis of the density", "program": "our DFT code", "known_error": "In our tests on over 100 crystals, our DFT code's and VASP's mean charges of an element differed by 0.01 e in the median, and by about 0.3 e at most, in perchlorates, where our DFT code's match a calculation with all the electrons."}, "notes": ["A Bader charge is not an oxidation state: in a salt it's usually smaller, and in an alloy it also counts how the atoms share the space.", "Our own script averages the atoms' charges, and gives any maximum of the density on a bond between two like atoms of a non-metal or metalloid to those atoms.", "The values leave out spin–orbit coupling.", "The remaining notes are on the crystal's structure and ground state.", "The gap in r²SCAN is typically 20 to 30% too narrow, by our tests."], "values": {"mean_charges_e": {"Sb": 1.94, "O": -1.29}, "mean_basin_volumes_Å3": {"Sb": 21.7, "O": 16.0}}, "structure": {"cell": {"a": 8.232, "b": 4.834, "c": 10.706, "beta": 121}, "sites": [["Sb", "4e", 0.0866, 0.1837, 0.3977], ["Sb", "4e", 0.396, 0.6506, 0.3029], ["O", "4e", 0.0967, 0.6583, 0.8049], ["O", "4e", 0.1557, 0.6092, 0.107], ["O", "4e", 0.4486, 0.0404, 0.2839]], "relaxed_in": "r²SCAN", "starting_structure": "a calculated one from the Materials Project"}, "ground_state": {"method": "r²SCAN", "program": "our DFT code", "energy_above_hull_meV_per_atom": 18, "magnetic_order": "none"}, "notes_on_the_results": {"notes": ["The remaining notes are on the crystal's structure and ground state.", "The crystal lies 18 meV per atom above another structure of this formula, a measured one (COD 9007609) in space group Fd-3m, made of separate Sb₄O₆ molecules."]}, "run_times": {"this_property": ["Our DFT code, r²SCAN single point with Bader charges (20 atoms, 120 k-points): 22 s on 16 vCPUs (Intel Xeon)."]}}